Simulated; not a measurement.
{"material": "amorphous Zr₆₁Si₂₉Y₁₀ oxide", "nominal_atomic_percent": {"O": 66.1, "Si": 9.83, "Y": 3.39, "Zr": 20.68}, "how_its_cells_were_made": "The learned potential PET-MAD-S 1.6 cooled 6 melts of about 101 atoms (starting temperature 3800 to 4300 K) at 84 to 95 K/ps, with its pressure corrected to DFT's, to 45% of their starting temperature, and then to 300 K in a few ps. VASP, in r²SCAN+rVV10 without spin, then relaxed each glass's atoms and volume at 0 K. Springs kept the hot anions from pairing. So fast a quench leaves more disorder than a real glass has, and the composition may really crystallise or unmix.", "cells": 6, "density": {"method": "The volume that VASP's r²SCAN+rVV10 gave after the learned potential's quench.", "known_error": "It was 4% from the measured density (root mean square) in 45 oxide glasses and dense films.", "g_per_cm3": 4.5}, "thermal_conductivity": {"method": "Calculated by the harmonic theory of Allen and Feldman, in r²SCAN+rVV10 without spin, by our plane-wave PAW DFT code. That relaxed each cell's atoms again at its volume, to 0.003 eV/Å, and found its force constants by perturbation theory, at 500 eV and Γ. They were interpolated to 4×4×4 wavevectors, with the long-ranged forces of the Born charges. A mode's diffusivity sums its couplings to the others by the heat flux, and we gave that sum's delta function a Gaussian's standard deviation of 1.2 to 1.3 meV, which is four spacings of the lower half of the modes. The modes have Bose–Einstein statistics, and the structure is frozen at every temperature. Anharmonicity, the long free paths of sound waves, any electrons' heat and a film's interfaces are left out.", "known_error": "It usually reads low, and it failed its check on films. For about 55 bulk oxide glasses at room temperature, it gave a median 0.8 of the measured value, and 0.65 to 1.1 for eight in ten. About a quarter of those were measured as diffusivities, which we multiplied by our own heat capacities. For 19 oxide and nitride films the median was 0.8 too, but that range was 0.5 to 1.6, and it predicted the changes between one laboratory's films no better than assuming none. In–Zn and In–Ga–Zn oxides read 0.45 to 0.75, and no oxide of Hf or Zr could be checked. Other temperatures are nearly unchecked, and the cold values can be much lower still, as Si₃N₄'s was at 100 K.", "numerical_tests": "In tests on three to fourteen oxide cells each, other k-points, a higher cutoff or HSE06 moved the value at 300 K by under 2%. Twice the atoms moved Al₂O₃'s by 2%, and SiO₂'s by −1 ± 8%. VASP's force constants, with our own sum, agreed within 3% in two cells.", "cautions": ["Some of these results are doubtful; see the notes after them."], "at_300_k_w_per_m_k": 0.853, "its_standard_error_over_the_cells": 0.02, "by_cell_at_300_k_w_per_m_k": {"1": 0.815, "2": 0.811, "3": 0.887, "4": 0.807, "5": 0.922, "6": 0.878}, "thermal_diffusivity_at_300_k_mm2_per_s": 0.376, "by_temperature_w_per_m_k": {"100 K": 0.431, "150 K": 0.597, "200 K": 0.713, "250 K": 0.795, "300 K": 0.853, "400 K": 0.928, "500 K": 0.971, "600 K": 0.998}, "notes_on_the_results": {"cautions": ["In cell 5, some interpolated modes away from Γ are imaginary, and are left out."]}}, "minimum_thermal_conductivity": {"method": "Cahill and Pohl's formula, for comparison, with the speeds of sound from Voigt's averages of VASP's r²SCAN+rVV10 elastic constants. For those a learned potential proposed how the ions follow a strain.", "known_error": "For about 75 oxides and nitrides, the value at 300 K was a median 1.0 times the measured one, and 0.7 to 1.6 for eight in ten. Such cells' Young's moduli average about a fifth under the measured ones, so the speeds are probably a tenth low.", "longitudinal_and_transverse_speeds_km_per_s": [5.71, 3.08], "at_300_k_w_per_m_k": 1.0, "at_high_temperature_w_per_m_k": 1.2}, "thermodynamics": {"method": "Our harmonic sums over the same r²SCAN+rVV10 modes of our DFT code, at constant volume.", "known_error": "They weren't checked against measurements. They leave out anharmonicity, expansion, the glass transition and the configurational entropy.", "heat_capacity_j_per_g_k": {"100 K": 0.195, "150 K": 0.304, "200 K": 0.389, "250 K": 0.454, "300 K": 0.504, "400 K": 0.571, "500 K": 0.612, "600 K": 0.637}, "vibrational_entropy_at_300_k_j_per_k_and_mole_of_atoms": 17.7, "zero_point_energy_mev_per_atom": 78.0}, "vibrations": {"method": "Our sums over the same harmonic r²SCAN+rVV10 modes and Allen–Feldman diffusivities of our DFT code, with the cells pooled. A participation ratio is 1 where all atoms share a mode's energy equally.", "known_error": "They weren't checked against measurements. In four cells of various glasses, VASP's wavenumbers agreed within about 5 cm⁻¹ (root mean square). So small a cell describes the lowest band poorly, and overstates a localised mode's participation ratio.", "columns": ["per cent of the modes", "their mean diffusivity in mm²/s", "per cent of the conductivity at 300 K", "their mean participation ratio at Γ", "per cent of the infrared intensity at Γ, by the Born charges of every cell"], "by_wavenumber_per_cm": {"0 to 100": [6.3, 0.761, 17.7, 0.28, 0.7], "100 to 200": [17.0, 0.479, 29.2, 0.37, 4.3], "200 to 300": [16.7, 0.371, 20.7, 0.43, 10.7], "300 to 400": [14.8, 0.283, 12.6, 0.4, 17.9], "400 to 500": [12.7, 0.261, 8.5, 0.34, 17.6], "500 to 600": [10.7, 0.26, 6.0, 0.31, 13.5], "600 to 700": [5.7, 0.28, 2.8, 0.23, 6.8], "700 to 800": [3.9, 0.164, 0.9, 0.13, 4.5], "800 to 900": [4.0, 0.116, 0.5, 0.09, 8.0], "900 to 1000": [5.2, 0.157, 0.7, 0.11, 9.4], "1000 to 1100": [2.6, 0.189, 0.3, 0.09, 5.6], "1100 to 1200": [0.3, 0.122, 0.0, 0.02, 1.1]}}, "dielectric_response": {"method": "Perturbation theory in r²SCAN+rVV10 by our DFT code, on a shifted 2×2×2 mesh, with the ions' part from the harmonic modes at Γ. One soft mode can dominate that part in a cell, so these are medians over every cell.", "known_error": "These weren't themselves checked against measurements. In 356 oxide cells both constants were a median 2% above those of a method in VASP, whose static constant erred by about 25% against measured oxides. That one was 1.6 to 1.8 times too high for five of nine films with much La or Zr, and only 0.4 to 0.6 of the four highest measured constants, those of Nb₂O₅, SrTa₂O₆, LaLuO₃ and a bismuth borate.", "electronic_dielectric_constant": 3.81, "static_dielectric_constant": 15.6, "mean_born_charges_e": {"O": -2.27, "Si": 3.5, "Y": 3.86, "Zr": 4.99}}, "run_times": ["r²SCAN+rVV10 relaxation, perturbation theory with a field and Allen–Feldman sums in our DFT code, 6 runs (98 to 103 atoms): 430 to 634 s each on 16 vCPUs (AMD EPYC)."]}